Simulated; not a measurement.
{"material": "amorphous Hf₀.₇Ca₀.₃O₁.₇ on 4H-SiC", "family": "amorphous insulators on GaN and silicon carbide", "design": {"channel": "4H-SiC", "host": "Hf", "guest": "Ca", "share": 0.3, "nitrogen": 0}, "what": "one periodic stack of amorphous Hf₀.₇Ca₀.₃O₁.₇ and 4H-SiC(0001), with two interfaces", "formula": "Ca11Hf25C120H24O73Si120", "method": "Quenched from the melt with the learned potential PET-MAD, and partly relaxed in r²SCAN with the channel's inner planes held. The barriers use this stack's line-up, HSE06 edges for the channel, and dielectric-dependent PBE0 edges for the vibrating glass. The channel is two mirrored halves, whose backs are capped with hydrogen and face each other across a gap.", "check_against_measurements": {"summary": "Barriers for holes were compared with 18 photoemission values from three groups, mostly of simple oxides on GaN. A change of insulator within one group's values was 0.63 eV off, against 1.03 eV for predicting no change, but among the metal oxides alone it was hardly better than predicting no change. Barriers for electrons failed the same check (1.6 eV off, no better than no change), and oxynitrides, the interface's own dipole and the other properties are unchecked.", "properties": {"barrier for holes": {"bar": "missed, with an error in a change of 0.63 eV, where 0.5 was allowed and predicting no change gives 1.03", "least_change_taken_as_resolved": "0.65 eV"}}, "failed": {"barrier for electrons": "an error in a change of 1.63 eV, against a bar of 0.50 and 1.60 for predicting no change"}}, "known_limit": "Against 12 measured cases on GaN and SiC, ten of this method's conduction edges were within about 0.8 eV, as often high as low. MgO's was about 3 eV too low, and that of an oxide of Al and Ti 1.5 eV too high. So a change in the barrier for electrons between insulators was no better than predicting none.", "caveats": ["By our own rule, a cell is partly crystallised if its cations' strongest Bragg peak is over half a perfect crystal's. Glassy ones have 0.15 to 0.4 of it, and some lie between.", "The hybrid's gaps of these glasses can miss those of real films by about 2 eV either way. Silica's is 9.9 eV against a measured 8.9 (Afanas'ev and Stesmans, 2000), and MgO's barriers on GaN are 2.3 eV for holes and 0.1 for electrons, against a measured 1.2 and 2.8 (Supardan and colleagues, 2019)."], "against_photoemission": "This very pair wasn't compared. In the check's HfO₂ on 4H-SiC, the insulator's conduction edge over the channel's valence edge is 0.23 eV above one group's measured value, and the barrier for holes is 0.57 eV above one group's measured value. This design may miss by another amount.", "quench_ps": 13.8, "partly_crystallised": false, "strongest_bragg_peak_of_the_cations": 0.239, "barriers_ev": {"electrons": 1.091, "holes": 2.087}, "r2scan_gap_at_one_k_point_ev": 1.942, "largest_force_left_ev_angstrom": 0.044, "structure_from_learned_potential": {"lattice_angstrom": [[9.228, 5.328, 0.0], [-9.228, 5.328, 0.0], [0.0, 0.0, 44.401]], "sites_fractional": [["Si", 0.0013, 0.5024, 0.6174], ["Si", 0.1626, 0.8361, 0.6184], ["Si", 0.002, 0.0086, 0.6176], ["Si", 0.1694, 0.3367, 0.615], ["Si", 0.3312, 0.6686, 0.6182], ["Si", 0.3366, 0.1721, 0.6166], ["Si", 0.5004, 0.5065, 0.6184], ["Si", 0.6669, 0.8374, 0.6188], ["Si", 0.4982, 0.0025, 0.6161], ["Si", 0.6677, 0.3419, 0.6163], ["Si", 0.8353, 0.6733, 0.6185], ["Si", 0.8271, 0.1711, 0.6173], ["C", 0.1664, 0.6707, 0.6039], ["C", 0.3308, 0.0012, 0.6034], ["C", 0.1683, 0.1696, 0.6024], ["C", 0.3344, 0.5053, 0.6027], ["C", 0.4991, 0.8349, 0.6038], ["C", 0.5011, 0.3402, 0.6031], ["C", 0.6685, 0.6713, 0.604], ["C", 0.8328, 0.0049, 0.6042], ["C", 0.6632, 0.1715, 0.6023], ["C", 0.8364, 0.5065, 0.6036], ["C", 0.9994, 0.8394, 0.6036], ["C", 0.999, 0.3349, 0.6032], ["Si", 0.1668, 0.6675, 0.5609], ["Si", 0.3325, 0.9998, 0.5606], ["Si", 0.1667, 0.1666, 0.5601], ["Si", 0.334, 0.5014, 0.5604], ["Si", 0.4997, 0.833, 0.5609], ["Si", 0.5002, 0.3348, 0.5605], ["Si", 0.6671, 0.6675, 0.5611], ["Si", 0.8331, 0.0005, 0.561], ["Si", 0.666, 0.1674, 0.5602], ["Si", 0.834, 0.5015, 0.5607], ["Si", 0.9997, 0.8343, 0.5609], ["Si", 0.9995, 0.3335, 0.5605], ["C", 0.1667, 0.5, 0.5464], ["C", 0.3333, 0.8333, 0.5464], ["C", 0.1667, 1.0, 0.5464], ["C", 0.3333, 0.3333, 0.5464], ["C", 0.5, 0.6667, 0.5464], ["C", 0.5, 0.1667, 0.5464], ["C", 0.6667, 0.5, 0.5464], ["C", 0.8333, 0.8333, 0.5464], ["C", 0.6667, 1.0, 0.5464], ["C", 0.8333, 0.3333, 0.5464], ["C", 0.0, 0.6667, 0.5464], ["C", 0.0, 0.1667, 0.5464], ["Si", 0.1667, 0.5, 0.5038], ["Si", 0.3333, 0.8333, 0.5038], ["Si", 0.1667, 1.0, 0.5038], ["Si", 0.3333, 0.3333, 0.5038], ["Si", 0.5, 0.6667, 0.5038], ["Si", 0.5, 0.1667, 0.5038], ["Si", 0.6667, 0.5, 0.5038], ["Si", 0.8333, 0.8333, 0.5038], ["Si", 0.6667, 1.0, 0.5038], ["Si", 0.8333, 0.3333, 0.5038], ["Si", 0.0, 0.6667, 0.5038], ["Si", 0.0, 0.1667, 0.5038], ["C", 0.1667, 0.6667, 0.4896], ["C", 0.3333, 0.0, 0.4896], ["C", 0.1667, 0.1667, 0.4896], ["C", 0.3333, 0.5, 0.4896], ["C", 0.5, 0.8333, 0.4896], ["C", 0.5, 0.3333, 0.4896], ["C", 0.6667, 0.6667, 0.4896], ["C", 0.8333, 0.0, 0.4896], ["C", 0.6667, 0.1667, 0.4896], ["C", 0.8333, 0.5, 0.4896], ["C", 0.0, 0.8333, 0.4896], ["C", 0.0, 0.3333, 0.4896], ["Si", 0.1667, 0.6667, 0.4471], ["Si", 0.3333, 0.0, 0.4471], ["Si", 0.1667, 0.1667, 0.4471], ["Si", 0.3333, 0.5, 0.4471], ["Si", 0.5, 0.8333, 0.4471], ["Si", 0.5, 0.3333, 0.4471], ["Si", 0.6667, 0.6667, 0.4471], ["Si", 0.8333, 0.0, 0.4471], ["Si", 0.6667, 0.1667, 0.4471], ["Si", 0.8333, 0.5, 0.4471], ["Si", 0.0, 0.8333, 0.4471], ["Si", 0.0, 0.3333, 0.4471], ["C", 1.0, 0.5, 0.433], ["C", 0.1667, 0.8333, 0.433], ["C", 0.0, 0.0, 0.433], ["C", 0.1667, 0.3333, 0.433], ["C", 0.3333, 0.6667, 0.433], ["C", 0.3333, 0.1667, 0.433], ["C", 0.5, 0.5, 0.433], ["C", 0.6667, 0.8333, 0.433], ["C", 0.5, 1.0, 0.433], ["C", 0.6667, 0.3333, 0.433], ["C", 0.8333, 0.6667, 0.433], ["C", 0.8333, 0.1667, 0.433], ["Si", 1.0, 0.5, 0.3904], ["Si", 0.1667, 0.8333, 0.3904], ["Si", 0.0, 0.0, 0.3904], ["Si", 0.1667, 0.3333, 0.3904], ["Si", 0.3333, 0.6667, 0.3904], ["Si", 0.3333, 0.1667, 0.3904], ["Si", 0.5, 0.5, 0.3904], ["Si", 0.6667, 0.8333, 0.3904], ["Si", 0.5, 1.0, 0.3904], ["Si", 0.6667, 0.3333, 0.3904], ["Si", 0.8333, 0.6667, 0.3904], ["Si", 0.8333, 0.1667, 0.3904], ["C", 0.1667, 0.6667, 0.3762], ["C", 0.3333, 0.0, 0.3762], ["C", 0.1667, 0.1667, 0.3762], ["C", 0.3333, 0.5, 0.3762], ["C", 0.5, 0.8333, 0.3762], ["C", 0.5, 0.3333, 0.3762], ["C", 0.6667, 0.6667, 0.3762], ["C", 0.8333, 0.0, 0.3762], ["C", 0.6667, 0.1667, 0.3762], ["C", 0.8333, 0.5, 0.3762], ["C", 0.0, 0.8333, 0.3762], ["C", 0.0, 0.3333, 0.3762], ["H", 0.1667, 0.6667, 0.3521], ["H", 0.3333, 0.0, 0.3521], ["H", 0.1667, 0.1667, 0.3521], ["H", 0.3333, 0.5, 0.3521], ["H", 0.5, 0.8333, 0.3521], ["H", 0.5, 0.3333, 0.3521], ["H", 0.6667, 0.6667, 0.3521], ["H", 0.8333, 0.0, 0.3521], ["H", 0.6667, 0.1667, 0.3521], ["H", 0.8333, 0.5, 0.3521], ["H", 0.0, 0.8333, 0.3521], ["H", 0.0, 0.3333, 0.3521], ["Si", 0.0024, 0.4991, 0.9992], ["Si", 0.1639, 0.8305, 0.9996], ["Si", 0.0012, 0.9983, 0.0005], ["Si", 0.1691, 0.3293, 0.0002], ["Si", 0.3297, 0.661, 0.9978], ["Si", 0.3382, 0.169, 0.0011], ["Si", 0.5033, 0.5025, 0.999], ["Si", 0.6712, 0.8334, 0.9986], ["Si", 0.5013, 0.0001, 0.0071], ["Si", 0.6741, 0.3408, 0.9989], ["Si", 0.8352, 0.6685, 0.9996], ["Si", 0.8389, 0.1669, 0.9984], ["C", 0.1686, 0.6655, 0.0137], ["C", 0.3342, 0.9995, 0.0144], ["C", 0.1694, 0.165, 0.0149], ["C", 0.3352, 0.4993, 0.0135], ["C", 0.5001, 0.8307, 0.0122], ["C", 0.5047, 0.3367, 0.0137], ["C", 0.6679, 0.6671, 0.0139], ["C", 0.8338, 1.0, 0.0137], ["C", 0.6702, 0.1685, 0.0128], ["C", 0.8381, 0.5031, 0.0142], ["C", 0.9997, 0.8324, 0.0147], ["C", 0.0026, 0.3325, 0.0136], ["Si", 0.1665, 0.6658, 0.0562], ["Si", 0.3328, 0.9998, 0.0575], ["Si", 0.167, 0.1667, 0.0569], ["Si", 0.3333, 0.4997, 0.0563], ["Si", 0.4997, 0.8319, 0.0567], ["Si", 0.5011, 0.3349, 0.0564], ["Si", 0.6672, 0.6667, 0.0564], ["Si", 0.8336, 1.0, 0.0563], ["Si", 0.668, 0.1678, 0.0569], ["Si", 0.8344, 0.5012, 0.0565], ["Si", 0.9993, 0.8325, 0.0567], ["Si", 0.0007, 0.3332, 0.0563], ["C", 0.1667, 0.5, 0.0708], ["C", 0.3333, 0.8333, 0.0708], ["C", 0.1667, 1.0, 0.0708], ["C", 0.3333, 0.3333, 0.0708], ["C", 0.5, 0.6667, 0.0708], ["C", 0.5, 0.1667, 0.0708], ["C", 0.6667, 0.5, 0.0708], ["C", 0.8333, 0.8333, 0.0708], ["C", 0.6667, 1.0, 0.0708], ["C", 0.8333, 0.3333, 0.0708], ["C", 0.0, 0.6667, 0.0708], ["C", 0.0, 0.1667, 0.0708], ["Si", 0.1667, 0.5, 0.1134], ["Si", 0.3333, 0.8333, 0.1134], ["Si", 0.1667, 1.0, 0.1134], ["Si", 0.3333, 0.3333, 0.1134], ["Si", 0.5, 0.6667, 0.1134], ["Si", 0.5, 0.1667, 0.1134], ["Si", 0.6667, 0.5, 0.1134], ["Si", 0.8333, 0.8333, 0.1134], ["Si", 0.6667, 1.0, 0.1134], ["Si", 0.8333, 0.3333, 0.1134], ["Si", 0.0, 0.6667, 0.1134], ["Si", 0.0, 0.1667, 0.1134], ["C", 0.1667, 0.6667, 0.1276], ["C", 0.3333, 0.0, 0.1276], ["C", 0.1667, 0.1667, 0.1276], ["C", 0.3333, 0.5, 0.1276], ["C", 0.5, 0.8333, 0.1276], ["C", 0.5, 0.3333, 0.1276], ["C", 0.6667, 0.6667, 0.1276], ["C", 0.8333, 0.0, 0.1276], ["C", 0.6667, 0.1667, 0.1276], ["C", 0.8333, 0.5, 0.1276], ["C", 0.0, 0.8333, 0.1276], ["C", 0.0, 0.3333, 0.1276], ["Si", 0.1667, 0.6667, 0.1701], ["Si", 0.3333, 0.0, 0.1701], ["Si", 0.1667, 0.1667, 0.1701], ["Si", 0.3333, 0.5, 0.1701], ["Si", 0.5, 0.8333, 0.1701], ["Si", 0.5, 0.3333, 0.1701], ["Si", 0.6667, 0.6667, 0.1701], ["Si", 0.8333, 0.0, 0.1701], ["Si", 0.6667, 0.1667, 0.1701], ["Si", 0.8333, 0.5, 0.1701], ["Si", 0.0, 0.8333, 0.1701], ["Si", 0.0, 0.3333, 0.1701], ["C", 1.0, 0.5, 0.1842], ["C", 0.1667, 0.8333, 0.1842], ["C", 0.0, 0.0, 0.1842], ["C", 0.1667, 0.3333, 0.1842], ["C", 0.3333, 0.6667, 0.1842], ["C", 0.3333, 0.1667, 0.1842], ["C", 0.5, 0.5, 0.1842], ["C", 0.6667, 0.8333, 0.1842], ["C", 0.5, 1.0, 0.1842], ["C", 0.6667, 0.3333, 0.1842], ["C", 0.8333, 0.6667, 0.1842], ["C", 0.8333, 0.1667, 0.1842], ["Si", 1.0, 0.5, 0.2268], ["Si", 0.1667, 0.8333, 0.2268], ["Si", 0.0, 0.0, 0.2268], ["Si", 0.1667, 0.3333, 0.2268], ["Si", 0.3333, 0.6667, 0.2268], ["Si", 0.3333, 0.1667, 0.2268], ["Si", 0.5, 0.5, 0.2268], ["Si", 0.6667, 0.8333, 0.2268], ["Si", 0.5, 1.0, 0.2268], ["Si", 0.6667, 0.3333, 0.2268], ["Si", 0.8333, 0.6667, 0.2268], ["Si", 0.8333, 0.1667, 0.2268], ["C", 0.1667, 0.6667, 0.241], ["C", 0.3333, 0.0, 0.241], ["C", 0.1667, 0.1667, 0.241], ["C", 0.3333, 0.5, 0.241], ["C", 0.5, 0.8333, 0.241], ["C", 0.5, 0.3333, 0.241], ["C", 0.6667, 0.6667, 0.241], ["C", 0.8333, 0.0, 0.241], ["C", 0.6667, 0.1667, 0.241], ["C", 0.8333, 0.5, 0.241], ["C", 0.0, 0.8333, 0.241], ["C", 0.0, 0.3333, 0.241], ["H", 0.1667, 0.6667, 0.2651], ["H", 0.3333, 0.0, 0.2651], ["H", 0.1667, 0.1667, 0.2651], ["H", 0.3333, 0.5, 0.2651], ["H", 0.5, 0.8333, 0.2651], ["H", 0.5, 0.3333, 0.2651], ["H", 0.6667, 0.6667, 0.2651], ["H", 0.8333, 0.0, 0.2651], ["H", 0.6667, 0.1667, 0.2651], ["H", 0.8333, 0.5, 0.2651], ["H", 0.0, 0.8333, 0.2651], ["H", 0.0, 0.3333, 0.2651], ["O", 0.4733, 0.9187, 0.9127], ["O", 0.2225, 0.5931, 0.8451], ["Ca", 0.2857, 0.083, 0.7469], ["Hf", 0.224, 0.2096, 0.6841], ["O", 0.3257, 0.2646, 0.8481], ["Ca", 0.4933, 0.1013, 0.8102], ["O", 0.177, 0.3185, 0.963], ["Hf", 0.4167, 0.3484, 0.8081], ["O", 0.9711, 0.8998, 0.7757], ["O", 0.0305, 0.1381, 0.9071], ["O", 0.867, 0.8969, 0.711], ["Hf", 0.0949, 0.6713, 0.7502], ["O", 0.8071, 0.3455, 0.7798], ["O", 0.009, 0.4972, 0.6544], ["O", 0.501, 0.8348, 0.7096], ["O", 0.0003, 0.4963, 0.9624], ["O", 0.3434, 0.1821, 0.6531], ["O", 0.0789, 0.2673, 0.7035], ["O", 0.3246, 0.6444, 0.9609], ["Hf", 0.3151, 0.5949, 0.8082], ["O", 0.5952, 0.3483, 0.8213], ["O", 0.2294, 0.1627, 0.7925], ["O", 0.2161, 0.0016, 0.9094], ["O", 0.7786, 0.8139, 0.8943], ["O", 0.8963, 0.4467, 0.8362], ["Ca", 0.3285, 0.8917, 0.6895], ["O", 0.0287, 0.665, 0.9018], ["Hf", 0.4561, 0.8321, 0.7531], ["Hf", 0.5634, 0.0121, 0.8777], ["Hf", 0.6764, 0.6867, 0.9318], ["O", 0.5182, 0.1835, 0.8829], ["O", 0.4544, 0.8118, 0.8013], ["O", 0.8497, 0.6849, 0.6558], ["Ca", 0.1894, 0.3919, 0.7484], ["O", 0.77, 0.211, 0.7114], ["O", 0.7133, 0.5799, 0.7697], ["O", 0.583, 0.8494, 0.8536], ["Hf", 0.9911, 0.8524, 0.6842], ["Hf", 0.9184, 0.2912, 0.8136], ["O", 0.1383, 0.4318, 0.9108], ["O", 0.4854, 0.1083, 0.7125], ["O", 0.1611, 0.836, 0.9643], ["Hf", 0.9315, 0.2598, 0.9227], ["O", 0.6586, 0.836, 0.7659], ["Ca", 0.8558, 0.0751, 0.6908], ["Ca", 0.0849, 0.6895, 0.8523], ["O", 0.2654, 0.6356, 0.7636], ["O", 0.8129, 0.894, 0.8317], ["Hf", 0.3204, 0.4826, 0.933], ["Hf", 0.0253, 0.0426, 0.8089], ["Hf", 0.8876, 0.5456, 0.9319], ["Hf", 0.8003, 0.7828, 0.7491], ["Hf", 0.628, 0.6886, 0.8604], ["O", 0.3236, 0.6591, 0.656], ["Hf", 0.9027, 0.0145, 0.8738], ["Hf", 0.6262, 0.1807, 0.6787], ["Ca", 0.2115, 0.3812, 0.8663], ["O", 0.7554, 0.6148, 0.8416], ["Hf", 0.2953, 0.0868, 0.8698], ["O", 0.6226, 0.6386, 0.7176], ["Ca", 0.8557, 0.5137, 0.6889], ["O", 0.3435, 0.1673, 0.9645], ["O", 0.4978, 0.0073, 0.6533], ["O", 0.1714, 0.0175, 0.7023], ["O", 0.0062, 0.6507, 0.7902], ["O", 0.9967, 0.1932, 0.8441], ["O", 0.8268, 0.668, 0.9621], ["O", 0.6706, 0.8221, 0.9622], ["O", 0.1228, 0.3987, 0.7981], ["O", 0.3265, 0.5352, 0.7064], ["O", 0.4049, 0.4732, 0.7742], ["Ca", 0.7135, 0.3988, 0.8694], ["O", 0.3213, 0.3084, 0.9136], ["O", 0.674, 0.3524, 0.6536], ["O", 0.6667, 0.3925, 0.7192], ["O", 0.5715, 0.0395, 0.7687], ["O", 0.4979, 0.6117, 0.9024], ["O", 0.4982, 0.2675, 0.7682], ["O", 0.2752, 0.8618, 0.7431], ["O", 0.0781, 0.9911, 0.8514], ["O", 0.8467, 0.1736, 0.962], ["O", 0.831, 0.3614, 0.9091], ["O", 0.1789, 0.3364, 0.6519], ["O", 0.0568, 0.5201, 0.7178], ["Hf", 0.1716, 0.1193, 0.9367], ["Hf", 0.5131, 0.6768, 0.6844], ["O", 0.9677, 0.7184, 0.7207], ["O", 0.6614, 0.8362, 0.6557], ["O", 0.7019, 0.5265, 0.9115], ["O", 0.1488, 0.8344, 0.6554], ["Hf", 0.661, 0.2329, 0.7463], ["Ca", 0.248, 0.7883, 0.926], ["Ca", 0.524, 0.292, 0.9292], ["O", 0.6911, 0.3555, 0.9632], ["O", 0.0071, 0.0028, 0.9643], ["O", 0.5052, 0.512, 0.9612], ["O", 0.8016, 0.1734, 0.6534], ["O", 0.8819, 0.1029, 0.7904], ["Hf", 0.797, 0.5195, 0.8048], ["O", 0.353, 0.9586, 0.8496], ["O", 0.4992, 0.5216, 0.6548], ["O", 0.7825, 0.1006, 0.8915], ["Hf", 0.5316, 0.4477, 0.7399], ["Hf", 0.6773, 0.9421, 0.8086], ["Hf", 0.1472, 0.4679, 0.683], ["O", 0.4535, 0.5436, 0.8321], ["O", 0.0118, 0.0225, 0.6554], ["O", 0.694, 0.1191, 0.8292], ["O", 0.3434, 0.2968, 0.7206]]}, "structure_after_r2scan": {"lattice_angstrom": [[9.228, 5.328, 0.0], [-9.228, 5.328, 0.0], [0.0, 0.0, 44.401]], "sites_fractional": [["Si", 0.0007, 0.4998, 0.6173], ["Si", 0.1622, 0.8331, 0.6182], ["Si", 0.0007, 0.0046, 0.6174], ["Si", 0.1681, 0.3332, 0.6149], ["Si", 0.3303, 0.6654, 0.6182], ["Si", 0.3358, 0.1693, 0.6164], ["Si", 0.4989, 0.5022, 0.6177], ["Si", 0.6651, 0.8333, 0.6188], ["Si", 0.4973, 0.9999, 0.6161], ["Si", 0.6663, 0.338, 0.6163], ["Si", 0.8337, 0.6691, 0.6181], ["Si", 0.826, 0.1687, 0.6173], ["C", 0.1658, 0.6681, 0.6038], ["C", 0.3302, 0.9989, 0.6033], ["C", 0.1672, 0.1665, 0.6024], ["C", 0.3331, 0.5022, 0.6026], ["C", 0.4983, 0.8325, 0.6039], ["C", 0.5002, 0.3369, 0.6028], ["C", 0.6672, 0.6682, 0.6038], ["C", 0.8317, 0.002, 0.6045], ["C", 0.6623, 0.1685, 0.6022], ["C", 0.8352, 0.5031, 0.6036], ["C", 0.9985, 0.8362, 0.6036], ["C", 0.9982, 0.3323, 0.6032], ["Si", 0.1668, 0.667, 0.5609], ["Si", 0.3324, 0.9994, 0.5607], ["Si", 0.1666, 0.1661, 0.5602], ["Si", 0.3337, 0.5009, 0.5604], ["Si", 0.4995, 0.8326, 0.561], ["Si", 0.5001, 0.3341, 0.5605], ["Si", 0.6669, 0.667, 0.5611], ["Si", 0.8329, 0.0, 0.5612], ["Si", 0.6657, 0.1669, 0.5602], ["Si", 0.8338, 0.5008, 0.5607], ["Si", 0.9996, 0.8339, 0.5609], ["Si", 0.9993, 0.333, 0.5606], ["C", 0.1667, 0.5, 0.5464], ["C", 0.3333, 0.8333, 0.5464], ["C", 0.1667, 1.0, 0.5464], ["C", 0.3333, 0.3333, 0.5464], ["C", 0.5, 0.6667, 0.5464], ["C", 0.5, 0.1667, 0.5464], ["C", 0.6667, 0.5, 0.5464], ["C", 0.8333, 0.8333, 0.5464], ["C", 0.6667, 1.0, 0.5464], ["C", 0.8333, 0.3333, 0.5464], ["C", 0.0, 0.6667, 0.5464], ["C", 0.0, 0.1667, 0.5464], ["Si", 0.1667, 0.5, 0.5038], ["Si", 0.3333, 0.8333, 0.5038], ["Si", 0.1667, 1.0, 0.5038], ["Si", 0.3333, 0.3333, 0.5038], ["Si", 0.5, 0.6667, 0.5038], ["Si", 0.5, 0.1667, 0.5038], ["Si", 0.6667, 0.5, 0.5038], ["Si", 0.8333, 0.8333, 0.5038], ["Si", 0.6667, 1.0, 0.5038], ["Si", 0.8333, 0.3333, 0.5038], ["Si", 0.0, 0.6667, 0.5038], ["Si", 0.0, 0.1667, 0.5038], ["C", 0.1667, 0.6667, 0.4896], ["C", 0.3333, 0.0, 0.4896], ["C", 0.1667, 0.1667, 0.4896], ["C", 0.3333, 0.5, 0.4896], ["C", 0.5, 0.8333, 0.4896], ["C", 0.5, 0.3333, 0.4896], ["C", 0.6667, 0.6667, 0.4896], ["C", 0.8333, 0.0, 0.4896], ["C", 0.6667, 0.1667, 0.4896], ["C", 0.8333, 0.5, 0.4896], ["C", 0.0, 0.8333, 0.4896], ["C", 0.0, 0.3333, 0.4896], ["Si", 0.1667, 0.6667, 0.4471], ["Si", 0.3333, 0.0, 0.4471], ["Si", 0.1667, 0.1667, 0.4471], ["Si", 0.3333, 0.5, 0.4471], ["Si", 0.5, 0.8333, 0.4471], ["Si", 0.5, 0.3333, 0.4471], ["Si", 0.6667, 0.6667, 0.4471], ["Si", 0.8333, 0.0, 0.4471], ["Si", 0.6667, 0.1667, 0.4471], ["Si", 0.8333, 0.5, 0.4471], ["Si", 0.0, 0.8333, 0.4471], ["Si", 0.0, 0.3333, 0.4471], ["C", 1.0, 0.5, 0.433], ["C", 0.1667, 0.8333, 0.433], ["C", 0.0, 0.0, 0.433], ["C", 0.1667, 0.3333, 0.433], ["C", 0.3333, 0.6667, 0.433], ["C", 0.3333, 0.1667, 0.433], ["C", 0.5, 0.5, 0.433], ["C", 0.6667, 0.8333, 0.433], ["C", 0.5, 1.0, 0.433], ["C", 0.6667, 0.3333, 0.433], ["C", 0.8333, 0.6667, 0.433], ["C", 0.8333, 0.1667, 0.433], ["Si", 1.0, 0.5, 0.3904], ["Si", 0.1667, 0.8333, 0.3904], ["Si", 0.0, 0.0, 0.3904], ["Si", 0.1667, 0.3333, 0.3904], ["Si", 0.3333, 0.6667, 0.3904], ["Si", 0.3333, 0.1667, 0.3904], ["Si", 0.5, 0.5, 0.3904], ["Si", 0.6667, 0.8333, 0.3904], ["Si", 0.5, 1.0, 0.3904], ["Si", 0.6667, 0.3333, 0.3904], ["Si", 0.8333, 0.6667, 0.3904], ["Si", 0.8333, 0.1667, 0.3904], ["C", 0.1667, 0.6667, 0.3762], ["C", 0.3333, 0.0, 0.3762], ["C", 0.1667, 0.1667, 0.3762], ["C", 0.3333, 0.5, 0.3762], ["C", 0.5, 0.8333, 0.3762], ["C", 0.5, 0.3333, 0.3762], ["C", 0.6667, 0.6667, 0.3762], ["C", 0.8333, 0.0, 0.3762], ["C", 0.6667, 0.1667, 0.3762], ["C", 0.8333, 0.5, 0.3762], ["C", 0.0, 0.8333, 0.3762], ["C", 0.0, 0.3333, 0.3762], ["H", 0.1667, 0.6667, 0.3521], ["H", 0.3333, 0.0, 0.3521], ["H", 0.1667, 0.1667, 0.3521], ["H", 0.3333, 0.5, 0.3521], ["H", 0.5, 0.8333, 0.3521], ["H", 0.5, 0.3333, 0.3521], ["H", 0.6667, 0.6667, 0.3521], ["H", 0.8333, 0.0, 0.3521], ["H", 0.6667, 0.1667, 0.3521], ["H", 0.8333, 0.5, 0.3521], ["H", 0.0, 0.8333, 0.3521], ["H", 0.0, 0.3333, 0.3521], ["Si", 0.0018, 0.5004, 0.9995], ["Si", 0.1656, 0.833, 0.9997], ["Si", 0.9992, 0.9962, 0.0006], ["Si", 0.167, 0.3265, 0.0004], ["Si", 0.3277, 0.6576, 0.9978], ["Si", 0.3368, 0.1667, 0.0014], ["Si", 0.5005, 0.4992, 0.9993], ["Si", 0.6698, 0.8308, 0.9982], ["Si", 0.5002, 0.9983, 0.0073], ["Si", 0.6714, 0.3372, 0.9991], ["Si", 0.8334, 0.6651, 0.9993], ["Si", 0.8372, 0.1653, 0.9984], ["C", 0.1684, 0.6663, 0.0136], ["C", 0.3344, 0.9991, 0.0152], ["C", 0.1675, 0.1625, 0.0151], ["C", 0.3333, 0.4968, 0.0137], ["C", 0.4989, 0.8287, 0.0118], ["C", 0.5032, 0.3345, 0.0138], ["C", 0.6668, 0.6649, 0.0137], ["C", 0.8321, 0.9982, 0.0136], ["C", 0.6692, 0.1666, 0.013], ["C", 0.8358, 0.5006, 0.0142], ["C", 0.9982, 0.8301, 0.0144], ["C", 0.0013, 0.332, 0.0133], ["Si", 0.1665, 0.666, 0.0561], ["Si", 0.3329, 0.9997, 0.0577], ["Si", 0.1667, 0.1661, 0.0569], ["Si", 0.3329, 0.4992, 0.0563], ["Si", 0.4994, 0.8316, 0.0566], ["Si", 0.5008, 0.3345, 0.0564], ["Si", 0.6672, 0.6663, 0.0562], ["Si", 0.8332, 0.9995, 0.0562], ["Si", 0.6677, 0.1674, 0.0569], ["Si", 0.8338, 0.5009, 0.0564], ["Si", 0.9989, 0.8319, 0.0565], ["Si", 0.0004, 0.333, 0.0561], ["C", 0.1667, 0.5, 0.0708], ["C", 0.3333, 0.8333, 0.0708], ["C", 0.1667, 1.0, 0.0708], ["C", 0.3333, 0.3333, 0.0708], ["C", 0.5, 0.6667, 0.0708], ["C", 0.5, 0.1667, 0.0708], ["C", 0.6667, 0.5, 0.0708], ["C", 0.8333, 0.8333, 0.0708], ["C", 0.6667, 1.0, 0.0708], ["C", 0.8333, 0.3333, 0.0708], ["C", 0.0, 0.6667, 0.0708], ["C", 0.0, 0.1667, 0.0708], ["Si", 0.1667, 0.5, 0.1134], ["Si", 0.3333, 0.8333, 0.1134], ["Si", 0.1667, 1.0, 0.1134], ["Si", 0.3333, 0.3333, 0.1134], ["Si", 0.5, 0.6667, 0.1134], ["Si", 0.5, 0.1667, 0.1134], ["Si", 0.6667, 0.5, 0.1134], ["Si", 0.8333, 0.8333, 0.1134], ["Si", 0.6667, 1.0, 0.1134], ["Si", 0.8333, 0.3333, 0.1134], ["Si", 0.0, 0.6667, 0.1134], ["Si", 0.0, 0.1667, 0.1134], ["C", 0.1667, 0.6667, 0.1276], ["C", 0.3333, 0.0, 0.1276], ["C", 0.1667, 0.1667, 0.1276], ["C", 0.3333, 0.5, 0.1276], ["C", 0.5, 0.8333, 0.1276], ["C", 0.5, 0.3333, 0.1276], ["C", 0.6667, 0.6667, 0.1276], ["C", 0.8333, 0.0, 0.1276], ["C", 0.6667, 0.1667, 0.1276], ["C", 0.8333, 0.5, 0.1276], ["C", 0.0, 0.8333, 0.1276], ["C", 0.0, 0.3333, 0.1276], ["Si", 0.1667, 0.6667, 0.1701], ["Si", 0.3333, 0.0, 0.1701], ["Si", 0.1667, 0.1667, 0.1701], ["Si", 0.3333, 0.5, 0.1701], ["Si", 0.5, 0.8333, 0.1701], ["Si", 0.5, 0.3333, 0.1701], ["Si", 0.6667, 0.6667, 0.1701], ["Si", 0.8333, 0.0, 0.1701], ["Si", 0.6667, 0.1667, 0.1701], ["Si", 0.8333, 0.5, 0.1701], ["Si", 0.0, 0.8333, 0.1701], ["Si", 0.0, 0.3333, 0.1701], ["C", 1.0, 0.5, 0.1842], ["C", 0.1667, 0.8333, 0.1842], ["C", 0.0, 0.0, 0.1842], ["C", 0.1667, 0.3333, 0.1842], ["C", 0.3333, 0.6667, 0.1842], ["C", 0.3333, 0.1667, 0.1842], ["C", 0.5, 0.5, 0.1842], ["C", 0.6667, 0.8333, 0.1842], ["C", 0.5, 1.0, 0.1842], ["C", 0.6667, 0.3333, 0.1842], ["C", 0.8333, 0.6667, 0.1842], ["C", 0.8333, 0.1667, 0.1842], ["Si", 1.0, 0.5, 0.2268], ["Si", 0.1667, 0.8333, 0.2268], ["Si", 0.0, 0.0, 0.2268], ["Si", 0.1667, 0.3333, 0.2268], ["Si", 0.3333, 0.6667, 0.2268], ["Si", 0.3333, 0.1667, 0.2268], ["Si", 0.5, 0.5, 0.2268], ["Si", 0.6667, 0.8333, 0.2268], ["Si", 0.5, 1.0, 0.2268], ["Si", 0.6667, 0.3333, 0.2268], ["Si", 0.8333, 0.6667, 0.2268], ["Si", 0.8333, 0.1667, 0.2268], ["C", 0.1667, 0.6667, 0.241], ["C", 0.3333, 0.0, 0.241], ["C", 0.1667, 0.1667, 0.241], ["C", 0.3333, 0.5, 0.241], ["C", 0.5, 0.8333, 0.241], ["C", 0.5, 0.3333, 0.241], ["C", 0.6667, 0.6667, 0.241], ["C", 0.8333, 0.0, 0.241], ["C", 0.6667, 0.1667, 0.241], ["C", 0.8333, 0.5, 0.241], ["C", 0.0, 0.8333, 0.241], ["C", 0.0, 0.3333, 0.241], ["H", 0.1667, 0.6667, 0.2651], ["H", 0.3333, 0.0, 0.2651], ["H", 0.1667, 0.1667, 0.2651], ["H", 0.3333, 0.5, 0.2651], ["H", 0.5, 0.8333, 0.2651], ["H", 0.5, 0.3333, 0.2651], ["H", 0.6667, 0.6667, 0.2651], ["H", 0.8333, 0.0, 0.2651], ["H", 0.6667, 0.1667, 0.2651], ["H", 0.8333, 0.5, 0.2651], ["H", 0.0, 0.8333, 0.2651], ["H", 0.0, 0.3333, 0.2651], ["O", 0.4491, 0.8691, 0.9093], ["O", 0.2131, 0.562, 0.8446], ["Ca", 0.2815, 0.063, 0.7458], ["Hf", 0.2167, 0.1965, 0.6836], ["O", 0.322, 0.2371, 0.8485], ["Ca", 0.486, 0.0749, 0.8091], ["O", 0.1739, 0.3109, 0.9637], ["Hf", 0.4095, 0.322, 0.808], ["O", 0.9657, 0.8758, 0.775], ["O", 0.0236, 0.1121, 0.9067], ["O", 0.859, 0.8802, 0.7104], ["Hf", 0.0879, 0.6518, 0.7501], ["O", 0.7986, 0.3187, 0.7798], ["O", 0.0082, 0.4939, 0.6543], ["O", 0.5008, 0.8194, 0.7098], ["O", 0.0023, 0.5081, 0.9629], ["O", 0.3416, 0.1769, 0.653], ["O", 0.0713, 0.2531, 0.7027], ["O", 0.3182, 0.6343, 0.9611], ["Hf", 0.3073, 0.5665, 0.8077], ["O", 0.587, 0.3194, 0.8208], ["O", 0.2258, 0.1345, 0.7929], ["O", 0.2131, 0.9825, 0.9092], ["O", 0.769, 0.7906, 0.8943], ["O", 0.8866, 0.4183, 0.8363], ["Ca", 0.3285, 0.8725, 0.6886], ["O", 0.0151, 0.642, 0.902], ["Hf", 0.448, 0.8058, 0.7528], ["Hf", 0.5493, 0.9775, 0.8765], ["Hf", 0.6666, 0.6713, 0.9323], ["O", 0.5092, 0.1523, 0.8837], ["O", 0.4478, 0.7827, 0.8009], ["O", 0.8471, 0.6776, 0.6554], ["Ca", 0.1852, 0.3715, 0.7472], ["O", 0.7595, 0.1841, 0.7117], ["O", 0.7112, 0.5564, 0.7687], ["O", 0.5762, 0.8191, 0.8525], ["Hf", 0.9889, 0.8417, 0.6839], ["Hf", 0.9113, 0.264, 0.8134], ["O", 0.1245, 0.4066, 0.9106], ["O", 0.4769, 0.0879, 0.7127], ["O", 0.1733, 0.8538, 0.9644], ["Hf", 0.9184, 0.2302, 0.921], ["O", 0.6526, 0.8096, 0.7655], ["Ca", 0.845, 0.0557, 0.6889], ["Ca", 0.0729, 0.6541, 0.8526], ["O", 0.2554, 0.6111, 0.7635], ["O", 0.8099, 0.8705, 0.8313], ["Hf", 0.309, 0.467, 0.9332], ["Hf", 0.0181, 0.0157, 0.8083], ["Hf", 0.8712, 0.5212, 0.9316], ["Hf", 0.7961, 0.7609, 0.7478], ["Hf", 0.6169, 0.6583, 0.8612], ["O", 0.3234, 0.6546, 0.6559], ["Hf", 0.8969, 0.9878, 0.8732], ["Hf", 0.6213, 0.1745, 0.6793], ["Ca", 0.2078, 0.3548, 0.8668], ["O", 0.7439, 0.5853, 0.8413], ["Hf", 0.288, 0.0564, 0.8689], ["O", 0.6169, 0.6149, 0.7166], ["Ca", 0.8493, 0.5043, 0.688], ["O", 0.3418, 0.163, 0.9649], ["O", 0.4959, 0.0038, 0.6533], ["O", 0.166, 0.0062, 0.7022], ["O", 0.9995, 0.6257, 0.7906], ["O", 0.9903, 0.1691, 0.8442], ["O", 0.8215, 0.6573, 0.9615], ["O", 0.6678, 0.815, 0.9618], ["O", 0.1148, 0.3697, 0.7972], ["O", 0.3203, 0.5238, 0.7058], ["O", 0.4003, 0.4503, 0.7744], ["Ca", 0.7015, 0.3691, 0.8687], ["O", 0.3116, 0.2915, 0.9146], ["O", 0.6705, 0.3456, 0.6534], ["O", 0.6588, 0.3653, 0.7175], ["O", 0.5648, 0.0132, 0.7682], ["O", 0.4874, 0.5902, 0.9025], ["O", 0.4934, 0.2456, 0.7675], ["O", 0.2697, 0.8395, 0.7426], ["O", 0.0725, 0.9657, 0.8511], ["O", 0.8418, 0.1686, 0.9618], ["O", 0.8196, 0.3365, 0.9094], ["O", 0.1765, 0.3294, 0.6517], ["O", 0.0462, 0.5029, 0.7177], ["Hf", 0.1675, 0.0978, 0.9368], ["Hf", 0.5105, 0.6627, 0.6839], ["O", 0.9621, 0.7046, 0.7204], ["O", 0.6586, 0.828, 0.6557], ["O", 0.6882, 0.5061, 0.911], ["O", 0.1485, 0.8293, 0.6553], ["Hf", 0.6532, 0.2066, 0.7462], ["Ca", 0.2296, 0.7612, 0.9278], ["Ca", 0.5155, 0.2765, 0.9287], ["O", 0.6855, 0.3469, 0.9631], ["O", 0.0008, 0.9981, 0.9644], ["O", 0.4984, 0.504, 0.9614], ["O", 0.8, 0.1714, 0.6535], ["O", 0.8761, 0.0771, 0.7903], ["Hf", 0.79, 0.4933, 0.8044], ["O", 0.3487, 0.9315, 0.8484], ["O", 0.4963, 0.5121, 0.6542], ["O", 0.7709, 0.0705, 0.891], ["Hf", 0.5283, 0.4258, 0.7395], ["Hf", 0.671, 0.914, 0.8079], ["Hf", 0.1404, 0.4551, 0.6827], ["O", 0.442, 0.5128, 0.8327], ["O", 0.0099, 0.0146, 0.6555], ["O", 0.6846, 0.0898, 0.8287], ["O", 0.3368, 0.2828, 0.7205]]}, "definitions": "The barrier for holes is the channel's valence edge less the insulator's, and that for electrons is the insulator's conduction edge less the channel's. By our own rule, the glass's valence edge passes over one filled level for every 20 anions, which in oxides usually puts it 0.2 to 0.7 eV under the highest, and with nitrogen can put it further. Its conduction edge passes over up to as many empty levels that are spread over fewer than ten atoms.", "run_times": ["r²SCAN and HSE06 on the channel's crystal (8 atoms): 8 s on 16 vCPUs (Intel Xeon).", "melt, quench and vibrations of the glass with PET-MAD, 6 runs (100 atoms): 1,491 to 6,026 s each on 4 vCPUs (AMD EPYC).", "r²SCAN relaxation of the glass in the DFT code, 6 runs (100 atoms): 121 to 696 s each on 16 vCPUs (AMD EPYC).", "levels of the glass in the DFT code, once with HSE06 and twice with dielectric-dependent PBE0, 6 runs (100 atoms): 595 to 1,280 s each on 16 vCPUs (AMD EPYC, Intel Xeon).", "melt and quench of the insulator on the channel with PET-MAD, 10 runs (277 atoms): 657 to 1,411 s each on 16 vCPUs (AMD EPYC, Intel Xeon).", "r²SCAN relaxation of the stack in the DFT code, 10 runs (373 atoms): 231 to 548 s each on 16 vCPUs (AMD EPYC, Intel Xeon)."]}